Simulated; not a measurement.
{"formula": "MgPdAuGa", "space_group": "F-43m", "property": "plasma frequency and Fermi velocity", "method": {"name": "r²SCAN", "program": "The DFT code and BoltzTraP2 26.3.1", "known_error": "In our tests on 28 metals, its plasma frequencies missed the measured ones by 13% in the median and were mostly too high, most of all in the magnets Fe and FeSn, at 1.7 and 2.6 times the measured."}, "notes": ["BoltzTraP2 interpolated the bands from 120 irreducible k-points. The sums over the Fermi surface are at 300 K, without spin–orbit coupling. The plasma frequency is Drude's, unscreened. All electrons are taken to have one mean free path λ, which isn't calculated. Correlations that make electrons heavier are left out."], "values": {"plasma_frequency_eV": 8.08, "rms_fermi_velocity_1e5_m_per_s": 11.7, "resistivity_times_mean_free_path_1e-16_ohm_m2": 8.85}, "structure": {"cell": {"a": 6.324}, "sites": [["Mg", "4a", 0, 0, 0], ["Pd", "4c", 0.25, 0.25, 0.25], ["Au", "4d", 0.75, 0.75, 0.75], ["Ga", "4b", 0.5, 0.5, 0.5]], "relaxed_in": "r²SCAN", "starting_structure": "a calculated one from the Alexandria database"}, "ground_state": {"method": "r²SCAN", "program": "dft", "energy_above_hull_meV_per_atom": 92, "magnetic_order": "none"}, "notes_on_the_results": {"notes": ["On their own k-mesh, these sums have 0.29 states per eV and atom at the Fermi level."]}, "run_times": {"this_property": ["r²SCAN single point with band energies, 3 runs (4 atoms, 9×9×9 k-mesh): from 9 s (bands at 56 k-points) to 24 s (bands at 320 k-points) on 4 vCPUs, summing to 50 s.", "BoltzTraP2, band interpolation and Boltzmann transport, 2 runs (4 atoms, 3 bands): 6 s (56 irreducible k-points) and 9 s (120 irreducible k-points) on 4 vCPUs (AMD EPYC).", "Together these used 4.3 vCPU-minutes."]}}